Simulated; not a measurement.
{"formula": "BaSr2PbS4", "space_group": "Imma", "property": "effective masses", "method": {"name": "r²SCAN+rVV10 without spin–orbit coupling or phonons, as the bare bands' conductivity masses, averaged over each edge's carriers at 300 K", "program": "The DFT code and BoltzTraP2 26.3.1", "known_error": "Without spin–orbit coupling, masses in compounds of Tl, Pb, Bi, Po or At can be far off, and in our tests on two lead chalcogenides were about four times the measured ones or more."}, "notes": ["A carrier's mass is the harmonic mean over directions.", "The distance to the next band is the least at one k-point, among the states within 0.1 eV of the edge.", "Spin–orbit coupling on its heavy atoms can change the masses markedly.", "Coordinates of k are in the reciprocal axes of the conventional cell.", "The remaining notes are on the crystal's structure and ground state.", "The gap in r²SCAN+rVV10 is typically 20 to 30% too narrow, by our tests.", "With spin–orbit coupling a gap in r²SCAN+rVV10 is usually too narrow, so it needn't be nearer the real one than the gap without."], "caution": "Some of these results are doubtful; see the notes after them.", "values": {"electron_mass_mₑ": 0.5, "electron_masses_by_direction_mₑ": {"along b": 0.36, "along a": 0.39, "along c": 1.4}, "electron_density_of_states_mass_mₑ": 0.58, "effective_density_of_conduction_states_at_300_K_per_cm3": 1.1e+19, "conduction_bottom_at": "Γ", "distance_to_the_next_conduction_band_eV": 0.08, "hole_mass_mₑ": 1.1, "hole_masses_by_direction_mₑ": {"along a": 0.7, "along b": 0.93, "along c": 7.3}, "hole_density_of_states_mass_mₑ": 2.3, "effective_density_of_valence_states_at_300_K_per_cm3": 8.7e+19, "valence_top_at": "zone-boundary point k = (0.5, 0, 0.5)", "distance_to_the_next_valence_band_eV": 0.17}, "structure": {"cell": {"a": 8.622, "b": 8.634, "c": 12.19}, "sites": [["Ba", "4c", 0.25, 0.25, 0.25], ["Sr", "4a", 0, 0, 0], ["Sr", "4d", 0.25, 0.25, 0.75], ["Pb", "4b", 0, 0, 0.5], ["S", "8h", 0, 0.0101, 0.7509], ["S", "8i", 0.2483, 0.25, 0.9951]], "relaxed_in": "r²SCAN+rVV10", "starting_structure": "a calculated one from the Alexandria database"}, "ground_state": {"method": "r²SCAN+rVV10", "program": "dft", "energy_above_hull_meV_per_atom": 24, "magnetic_order": "none"}, "notes_on_the_results": {"notes": ["With spin–orbit coupling the conduction bottom is at the zone-boundary point k = (0.5, 0, 0.5), so the electrons' masses may differ from these."]}, "run_times": {"this_property": ["r²SCAN+rVV10 single point with band energies, 6 runs (16 atoms, 3×3×3 k-mesh): from 10 s (bands at 27 k-points) to 46 s (bands at 320 k-points) on 16 vCPUs (Intel Xeon), summing to 2.9 min.", "BoltzTraP2, band interpolation and Boltzmann transport (16 atoms, 8 bands, 481 irreducible k-points): 14 s on 4 vCPUs (AMD EPYC).", "Together these used 47 vCPU-minutes."]}}